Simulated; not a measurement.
{"series": "Co on Zn's site in ordered InGaZnO4, at each charge, as a scatterer of heat", "what_changes": "the charge", "about": "These values are gathered from the members' own records, and the series may have further members that aren't given here. A pair of members is compared in the methods that have both. The methods disagree on it if two put it in opposite orders, each by more than any stated margin, and it's otherwise too close to tell if one is within that margin. Signs are counted likewise. A percentage is null where the mean size is within the margin. Agreement between methods doesn't show that they're right.", "quantities": [{"quantity": "the thermal resistivity that 1e20 defects per cm³ add at 300 K, in m K/kW", "methods_and_checks": ["Each value is from VASP's force constants in that method, our T-matrix for one defect, and phono3py's Boltzmann equation, with our own sum over the three lowest branches. HSE06 and PBEsol take part of their force constants from r²SCAN, so the three aren't independent. Scattering by free carriers is left out, and for dopants that give them the measured added resistivity is typically four times r²SCAN's. For other impurities r²SCAN's is typically off by a factor of 1.6, either way. Both missed our pass mark of 1.5. Defects nearly always lower the conductivity, so the tally of signs says little here."], "members": [{"member": "a charge of +1", "r²SCAN": 2.84, "HSE06": 3.71}, {"member": "a charge of 0", "r²SCAN": 0.367, "HSE06": 0.302, "PBEsol": 0.568}], "agreement": {"all methods": {"on_each_member's_sign": {"agree": 2, "disagree": 0}, "on_each_pair's_order": {"agree": 1, "disagree": 0}}, "HSE06 against r²SCAN": {"on_each_member's_sign": {"agree": 2, "disagree": 0}, "on_each_pair's_order": {"agree": 1, "disagree": 0}, "mean_difference": 0.403, "mean_absolute_difference_as_percent_of_the_mean_size": 29.2, "mean_absolute_difference_in_changes_between_members_as_percent_of_their_mean_size": 37.8}}}, {"quantity": "the fall in the conductivity, as a mean over directions, at 300 K with 1e20 defects per cm³, in per cent", "methods_and_checks": ["Each value is from VASP's force constants in that method, our T-matrix for one defect, and phono3py's Boltzmann equation, with our own sum over the three lowest branches. HSE06 and PBEsol take part of their force constants from r²SCAN, so the three aren't independent. Scattering by free carriers is left out, and for dopants that give them the measured added resistivity is typically four times r²SCAN's. For other impurities r²SCAN's is typically off by a factor of 1.6, either way. Both missed our pass mark of 1.5. Defects nearly always lower the conductivity, so the tally of signs says little here."], "members": [{"member": "a charge of +1", "r²SCAN": 6.5, "HSE06": 8.6}, {"member": "a charge of 0", "r²SCAN": 0.9, "HSE06": 0.8, "PBEsol": 1.3}], "agreement": {"margin": 1.0, "all methods": {"on_each_member's_sign": {"agree": 1, "disagree": 0, "too_close_to_tell": 1}, "on_each_pair's_order": {"agree": 1, "disagree": 0}}, "HSE06 against r²SCAN": {"on_each_member's_sign": {"agree": 1, "disagree": 0, "too_close_to_tell": 1}, "on_each_pair's_order": {"agree": 1, "disagree": 0}, "mean_difference": 1.0, "mean_absolute_difference_as_percent_of_the_mean_size": 29.7, "mean_absolute_difference_in_changes_between_members_as_percent_of_their_mean_size": 39.3}}}, {"quantity": "the guest's mean stiffness against being moved alone, as a change in per cent from that of the atom that it replaces", "methods_and_checks": ["Each value is from VASP's force constants in that method, our T-matrix for one defect, and phono3py's Boltzmann equation, with our own sum over the three lowest branches. HSE06 and PBEsol take part of their force constants from r²SCAN, so the three aren't independent. Scattering by free carriers is left out, and for dopants that give them the measured added resistivity is typically four times r²SCAN's. For other impurities r²SCAN's is typically off by a factor of 1.6, either way. Both missed our pass mark of 1.5."], "members": [{"member": "a charge of +1", "r²SCAN": 47.0, "HSE06": 50.0}, {"member": "a charge of 0", "r²SCAN": 9.0, "HSE06": 11.0, "PBEsol": 7.0}], "agreement": {"margin": 2.0, "all methods": {"on_each_member's_sign": {"agree": 2, "disagree": 0}, "on_each_pair's_order": {"agree": 1, "disagree": 0}}, "HSE06 against r²SCAN": {"on_each_member's_sign": {"agree": 2, "disagree": 0}, "on_each_pair's_order": {"agree": 1, "disagree": 0}, "mean_difference": 2.5, "mean_absolute_difference_as_percent_of_the_mean_size": 8.9, "mean_absolute_difference_in_changes_between_members_as_percent_of_their_mean_size": 2.6}}}]}